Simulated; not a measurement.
{"formula": "Sn2TaNbTe4", "space_group": "P-6m2", "property": "plasma frequency and Fermi velocity", "method": {"name": "r²SCAN+rVV10", "program": "The DFT code and BoltzTraP2 26.3.1", "known_error": "In our tests on 28 metals, its plasma frequencies missed the measured ones by 13% in the median and were mostly too high, most of all in the magnets Fe and FeSn, at 1.7 and 2.6 times the measured."}, "notes": ["BoltzTraP2 interpolated the bands from 1404 irreducible k-points. The sums over the Fermi surface are at 300 K, without spin–orbit coupling. The plasma frequency is Drude's, unscreened. All electrons are taken to have one mean free path λ, which isn't calculated. Correlations that make electrons heavier are left out."], "values": {"plasma_frequency_eV": 3.43, "rms_fermi_velocity_1e5_m_per_s": 4.9, "resistivity_times_mean_free_path_1e-16_ohm_m2": 25.6, "lowest_plasma_frequency_eV": 1.67, "highest_plasma_frequency_eV": 4.03, "resistivity_times_mean_free_path_along_best_axis_1e-16_ohm_m2": 19.8, "resistivity_times_mean_free_path_along_worst_axis_1e-16_ohm_m2": 63.3}, "structure": {"cell": {"a": 3.616, "c": 19.793}, "sites": [["Sn", "2g", 0, 0, 0.2513], ["Ta", "1c", "1/3", "2/3", 0], ["Nb", "1f", "2/3", "1/3", 0.5], ["Te", "2g", 0, 0, 0.0918], ["Te", "2g", 0, 0, 0.408]], "relaxed_in": "r²SCAN+rVV10", "starting_structure": "a calculated one from the Open Quantum Materials Database"}, "ground_state": {"method": "r²SCAN+rVV10", "program": "dft", "energy_above_hull_meV_per_atom": 112, "magnetic_order": "none"}, "notes_on_the_results": {"notes": ["The plasma frequency is 4.03 eV in the ab plane and 1.67 along c, with a root mean square of 3.43. On their own k-mesh, these sums have 0.53 states per eV and atom at the Fermi level.", "The resistivity times λ is 19.8 × 10⁻¹⁶ Ω m² in the ab plane and 63.3 along c, with a harmonic mean of 25.6."]}, "run_times": {"this_property": ["r²SCAN+rVV10 single point with band energies (8 atoms, 242 k-points, bands at 42 k-points): 14 s on 4 vCPUs (AMD EPYC).", "r²SCAN+rVV10 single point with band energies, 8 runs (8 atoms, 242 k-points): from 14 s (bands at 111 k-points) to 1.8 min (bands at 1,404 k-points) on 16 vCPUs, summing to 5.0 min.", "BoltzTraP2, band interpolation and Boltzmann transport, 5 runs (8 atoms, 6 bands): from 6 s (195 irreducible k-points) to 24 s (1,404 irreducible k-points) on 4 vCPUs (AMD EPYC), summing to 56 s.", "Together these used 85 vCPU-minutes."]}}